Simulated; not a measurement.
{"formula": "BaIrZn2", "space_group": "Cmcm", "property": "plasma frequency and Fermi velocity", "method": {"name": "r²SCAN", "program": "The DFT code and BoltzTraP2 26.3.1", "known_error": "In our tests on 28 metals, its plasma frequencies missed the measured ones by 13% in the median and were mostly too high, most of all in the magnets Fe and FeSn, at 1.7 and 2.6 times the measured."}, "notes": ["BoltzTraP2 interpolated the bands from 509 irreducible k-points. The sums over the Fermi surface are at 300 K, without spin–orbit coupling. The plasma frequency is Drude's, unscreened. All electrons are taken to have one mean free path λ, which isn't calculated. Correlations that make electrons heavier are left out."], "structure": {"cell": {"a": 4.243, "b": 11.573, "c": 7.505}, "sites": [["Ba", "4c", 0, 0.0503, 0.25], ["Ir", "4c", 0, 0.7821, 0.25], ["Zn", "8f", 0, 0.3093, 0.0645]], "relaxed_in": "r²SCAN", "starting_structure": "a calculated one from the Alexandria database"}, "values": {"plasma_frequency_eV": 3.91, "rms_fermi_velocity_1e5_m_per_s": 4.54, "resistivity_times_mean_free_path_1e-16_ohm_m2": 16.3, "lowest_plasma_frequency_eV": 2.77, "highest_plasma_frequency_eV": 4.76, "resistivity_times_mean_free_path_along_best_axis_1e-16_ohm_m2": 12.3, "resistivity_times_mean_free_path_along_worst_axis_1e-16_ohm_m2": 28.4}, "ground_state": {"method": "r²SCAN", "program": "dft", "energy_above_hull_meV_per_atom": 51, "magnetic_order": "none"}, "notes_on_the_results": {"notes": ["The plasma frequency is 4.76 eV along c, 3.94 along a and 2.77 along b, with a root mean square of 3.91. On their own k-mesh, these sums have 0.65 states per eV and atom at the Fermi level.", "The resistivity times λ is 12.3 × 10⁻¹⁶ Ω m² along c, 14.9 along a and 28.4 along b, with a harmonic mean of 16.3."]}, "run_times": {"this_property": ["r²SCAN single point with band energies (8 atoms, 240 k-points, bands at 83 k-points): 17 s on 4 vCPUs (AMD EPYC).", "r²SCAN single point with band energies, 4 runs (8 atoms, 240 k-points): from 12 s (bands at 204 k-points) to 14 s (bands at 320 k-points) on 16 vCPUs (AMD EPYC), summing to 52 s.", "BoltzTraP2, band interpolation and Boltzmann transport, 3 runs (8 atoms, 6 bands): from 5 s (83 irreducible k-points) to 6 s (509 irreducible k-points) on 4 vCPUs (AMD EPYC), summing to 17 s.", "Together these used 16 vCPU-minutes."]}}